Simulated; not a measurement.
{"formula": "BaPd5In2", "space_group": "Immm", "property": "orbital make-up of the electronic states", "method": {"name": "r²SCAN, with Löwdin's projections of the states", "program": "our DFT code", "known_error": "In our tests on 61 crystals, our DFT code and VASP agreed within 0.05 eV on a centre and 1 point on a share nine times in ten, but another choice of orbitals often changes a share by 10 to 60% of itself, and typically moves a centre by 0.1 eV, or by 0.3 for an early metal's d and 0.7 for a metal's p."}, "notes": ["Our DFT code projects the states on free atoms' orbitals, made orthogonal by Löwdin's method, and our own script averages over energy, so counts and shares are approximate.", "A shell's centre is the mean energy of the middle 80% of its filled states, over all its element's atoms, and its marks are the means around their 10% and 90% points. Its count includes its share of the bonds, so a formally empty shell has one too.", "Energies are from the Fermi level, and states are counted down to −12 eV, or −17 for Ba 5p, In 5s and In 5p. A shell may have gaps between its marks, so its centre is a mean and needn't be a level. Weight in a distant band can pull a mark far out, and the centre too.", "Densities of states are of both spins, and are converged to about 5%, except beside narrow peaks and in dips. Those at the Fermi level are averaged over about 0.1 eV, so beside a steep edge they take in its tail.", "The rest of the states lies in shells that aren't named, such as most elements' outer s, or in no orbital, as between the atoms. Most metals' empty p shells aren't projected on, so their neighbours' counts and shares take in part of that weight.", "The empty d shell of Ba is projected on for the shares, and not for the counts.", "The d shell of Ba is wide enough to take in part of the neighbours' states, so its weight at the Fermi level can be too high.", "These states are calculated without spin–orbit coupling, which would split Ba 5p and In 5p."], "structure": {"cell": {"a": 4.175, "b": 7.144, "c": 11.086}, "sites": [["Ba", "2a", 0, 0, 0], ["Pd", "2d", 0.5, 0, 0.5], ["Pd", "8l", 0, 0.1924, 0.371], ["In", "4j", 0.5, 0, 0.264]], "relaxed_in": "r²SCAN", "starting_structure": "a calculated one from the Alexandria database"}, "values": {"filled_shells": {"Ba 5p": {"electrons_per_atom": 5.9, "centre_eV": -13.59, "lower_mark_eV": -13.8, "upper_mark_eV": -12.9}, "Pd 4d": {"electrons_per_atom": 9.4, "centre_eV": -2.81, "lower_mark_eV": -4.2, "upper_mark_eV": -1.5}, "In 5s": {"electrons_per_atom": 1.3, "centre_eV": -5.75, "lower_mark_eV": -7.5, "upper_mark_eV": -1.2}, "In 5p": {"electrons_per_atom": 1.9, "centre_eV": -3.15, "lower_mark_eV": -5.5, "upper_mark_eV": -0.7}}, "states_at_the_fermi_level_per_eV_per_atom": 0.33, "mean_states_per_eV_per_atom_in_ranges_from_the_fermi_level": {"−1.5 to 0 eV": 0.53, "−0.3 to 0 eV": 0.29, "0 to 0.3 eV": 0.46, "0 to 1.5 eV": 0.47}, "shares_at_the_fermi_level_percent": {"Pd 4d": 34, "In 5p": 29, "Ba 5d": 11, "In 5s": 6, "the rest": 19}, "states_at_the_fermi_level_per_eV_per_atom_of_its_element": {"Ba 5d": 0.3, "Pd 4d": 0.18, "In 5s": 0.076, "In 5p": 0.39}}, "ground_state": {"method": "r²SCAN", "program": "our DFT code", "energy_above_hull_meV_per_atom": 103, "magnetic_order": "none"}, "notes_on_the_results": {"notes": ["Within 1.5 eV of the Fermi level the density of states, per eV and atom and averaged over about 0.1 eV, is highest (1.62) at −1.45 eV. Within 1.5 eV of the Fermi level it is lowest (0.18) at −0.85 eV."]}, "run_times": {"this_property": ["Our DFT code, r²SCAN single point with density of states, 2 runs (8 atoms, 10×10×10 k-mesh, 18×18×18 k-mesh for the density of states): 41 to 59 s each on 16 vCPUs (AMD EPYC).", "Of these, the runs added for the analysis of the shells (methods run: r²SCAN) used 16 vCPU-minutes.", "Of these, the runs added for the analysis of the Fermi level (methods run: r²SCAN) used 11 vCPU-minutes.", "A calculation may also rest on runs that weren't added for it."]}}